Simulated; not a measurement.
{"formula": "As2Te2S", "space_group": "R-3m", "property": "one free layer's structure and bands, and the energy to peel it off the crystal", "method": {"name": "r²SCAN+rVV10, with HSE06 for the gap that is marked so", "program": "dft", "known_error": "In our tests its exfoliation energies lay within the wide scatter of measurements for three crystals and 35% under the one measurement for a fourth, the gaps of 11 monolayers were on average a fifth narrower than tunnelling spectra give on a substrate (which itself narrows them), and the ionisation energies of three dichalcogenides were within 0.15 eV of the usual values on a substrate, so that with the narrow gaps their affinities came out 0.4 to 0.6 eV too large, while wide-gap BN's ionisation energy was 1.5 eV too small. Those tests were all without HSE06."}, "notes": ["Here k is in the reciprocal vectors of the layer's cell.", "The layer's other figures leave out spin–orbit coupling.", "The shortest contact between the crystal's layers is Te–Te.", "The layer was relaxed with about 14 Å of vacuum between its images, keeping its symmetry, and wasn't tested for distortions or unstable vibrations. Its cell is converged to about 0.3% by its stress, with any steps made between relaxations in fixed cells.", "The space group and the ground state are the bulk crystal's, as are the sizes of the errors in the later notes, though their warnings about the method hold for the layer too.", "The remaining notes are on the crystal's structure and ground state.", "Without spin–orbit coupling, a narrow gap in r²SCAN+rVV10 of a compound of Sb, Te, Hg or Tl can be too wide as well as too narrow.", "With spin–orbit coupling a gap in r²SCAN+rVV10 is usually too narrow, so it needn't be nearer the real one than the gap without."], "caution": "Some of these results are doubtful; see the notes after them.", "structure": {"free_layer": {"layer_group_in_its_standard_setting": "p-3m1", "cell": {"a": 3.894, "b": 3.894, "gamma": 120.0}, "columns": ["element", "x", "y", "height_Å"], "atoms": [["As", 0.6667, 0.3333, -1.567], ["As", 0.3333, 0.6667, 1.567], ["Te", 0.3333, 0.6667, -3.194], ["Te", 0.6667, 0.3333, 3.194], ["S", 0.0, 0.0, 0.0]], "relaxed_in": "r²SCAN+rVV10"}, "bulk_crystal": {"cell": {"a": 3.903, "c": 29.141}, "sites": [["As", "6c", 0, 0, 0.3867], ["Te", "6c", 0, 0, 0.2241], ["S", "3a", 0, 0, 0]], "relaxed_in": "r²SCAN+rVV10", "starting_structure": "a calculated one from the Alexandria database"}}, "values": {"exfoliation_energy_meV_per_Å2": 20.7, "exfoliation_energy_meV_per_atom": 55, "layer_band_gap_eV": 1.12, "layer_gap_is_direct": null, "layer_least_direct_gap_eV": 1.18, "layer_least_direct_gap_at": "a point 0.2 of the way from Γ to M", "layer_band_gap_hse06_eV": 1.38, "layer_band_gap_with_spin_orbit_eV": 0.92, "layer_ionisation_energy_eV": 5.06, "layer_electron_affinity_eV": 3.94, "layer_magnetic_order": "none", "layer_thickness_between_outermost_nuclei_Å": 6.39, "layer_strain_when_freed_percent": -0.2, "layer_spacing_in_the_crystal_Å": 9.71, "shortest_contact_between_layers_Å": 4.03}, "ground_state": {"method": "r²SCAN+rVV10", "program": "dft", "energy_above_hull_meV_per_atom": 31, "magnetic_order": "none"}, "notes_on_the_results": {"notes": ["The layer's gap comes out indirect, with its valence top at a point near k = (0.21, 0.06) and its conduction bottom at Γ, but by under 0.1 eV, too little for the method to settle.", "In HSE06, by the DFT code, at the same positions and without spin–orbit coupling, the layer's gap is 1.38 eV, indirect by 0.11 eV. The crystal's gap in HSE06 is 1.01 eV.", "In the DFT code's r²SCAN+rVV10, the layer's gap is 0.92 eV with spin–orbit coupling and 1.12 eV without."]}, "run_times": {"this_property": ["r²SCAN+rVV10 single point, 8 runs (5 atoms): from 4 s (256 k-points) to 16 s (25 k-points, cell with vacuum) on 4 vCPUs, summing to 75 s.", "r²SCAN+rVV10 relaxation in a fixed cell, 3 runs (5 atoms, 64 k-points, cell with vacuum): from 14 s (3 steps) to 33 s (5 steps) on 4 vCPUs, summing to 76 s.", "r²SCAN+rVV10 single point with band energies, 6 runs (5 atoms, 36 k-points, cell with vacuum): from 15 s (bands at 43 k-points) to 29 s (bands at 51 k-points) on 4 vCPUs (Intel Xeon), summing to 1.9 min.", "HSE06 single point with band energies, 2 runs (5 atoms, bands at 7 k-points): 64 s (121 k-points) and 1.9 min (98 k-points, cell with vacuum) on 16 vCPUs (Intel Xeon).", "r²SCAN+rVV10+SOC single point with band energies (5 atoms, 25 k-points, bands at 12 k-points, cell with vacuum): 78 s on 4 vCPUs (Intel Xeon).", "r²SCAN+rVV10+SOC single point with band energies (5 atoms, 25 k-points, with a search for the band edges, cell with vacuum): 33 s on 16 vCPUs (AMD EPYC).", "Together these used 80 vCPU-minutes."]}}